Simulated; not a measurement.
{"formula": "LaIrSi", "space_group": "P2_1/c", "property": "plasma frequency and Fermi velocity", "method": {"name": "r²SCAN", "program": "The DFT code and BoltzTraP2 26.3.1", "known_error": "In our tests on 28 metals, its plasma frequencies missed the measured ones by 13% in the median and were mostly too high, most of all in the magnets Fe and FeSn, at 1.7 and 2.6 times the measured."}, "notes": ["BoltzTraP2 interpolated the bands from 1639 irreducible k-points. The sums over the Fermi surface are at 300 K, without spin–orbit coupling. The plasma frequency is Drude's, unscreened. All electrons are taken to have one mean free path λ, which isn't calculated. Correlations that make electrons heavier are left out."], "caution": "The crystal's structure or ground state is in some doubt; see the notes after the results.", "structure": {"cell": {"a": 6.134, "b": 6.455, "c": 7.767, "beta": 121.82}, "sites": [["La", "4e", 0.2031, 0.1285, 0.4006], ["Ir", "4e", 0.3607, 0.606, 0.3112], ["Si", "4e", 0.2854, 0.6311, 0.581]], "relaxed_in": "r²SCAN", "starting_structure": "a calculated one from the Alexandria database"}, "values": {"plasma_frequency_eV": 2.28, "rms_fermi_velocity_1e5_m_per_s": 3.51, "resistivity_times_mean_free_path_1e-16_ohm_m2": 35.1, "lowest_plasma_frequency_eV": 2.04, "highest_plasma_frequency_eV": 2.59, "resistivity_times_mean_free_path_along_best_axis_1e-16_ohm_m2": 27.8, "resistivity_times_mean_free_path_along_worst_axis_1e-16_ohm_m2": 42.1}, "ground_state": {"method": "r²SCAN", "program": "dft", "energy_above_hull_meV_per_atom": 53, "magnetic_order": "none"}, "notes_on_the_results": {"notes": ["The plasma frequency is 2.59 eV at 12° from a, 2.19 along b and 2.04 at 12° from the normal to the ab plane, with a root mean square of 2.28. On their own k-mesh, these sums have 0.35 states per eV and atom at the Fermi level.", "The resistivity times λ is 27.8 × 10⁻¹⁶ Ω m² at 11° from [10−1], 38.7 along b and 42.1 at 5° from [101], with a harmonic mean of 35.1.", "The remaining notes are on the crystal's structure and ground state.", "The crystal lies 53 meV per atom above another structure of this formula, a measured one (COD 2107015) in space group P2_13."]}, "run_times": {"this_property": ["r²SCAN single point with band energies, 8 runs (12 atoms, 180 k-points): from 14 s (bands at 231 k-points) to 36 s (bands at 819 k-points) on 16 vCPUs, summing to 3.0 min.", "BoltzTraP2, band interpolation and Boltzmann transport, 4 runs (12 atoms, 5 bands): from 3 s (90 irreducible k-points) to 12 s (1,639 irreducible k-points) on 4 vCPUs (AMD EPYC), summing to 21 s.", "Together these used 50 vCPU-minutes."]}}